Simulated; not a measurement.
{"step": "Si2Cl6* → 2 SiCl3*", "covered_by": "PF3*, 4 in the cell, or 3.0 a nm²", "face": "Mo₃Si(110)", "about": "Part of a network of reactions for the thermal atomic layer deposition of Mo3Si on itself. The slab was cut from the crystal at rev-vdW-DF2's lattice (a = 4.891 Å), and is 6.7 Å thick, with its lowest 44% of atoms held and Si outermost. In rev-vdW-DF2 it had the lowest surface energy of 15 endings of 5 low-index faces that aren't polar, each in its smallest cell, at chemical potentials midway between those of the film's equilibria with its two neighbouring solids. In rev-vdW-DF2's tests of this slab with Cl, CO and an adatom, a finer k-mesh than the energies' moved an energy of adsorption by up to 0.008 eV (0.5%), a wider cell (where the site was the same) by 0.005 eV (0.3%), and more held layers by 0.05 eV (3.1%), where the percentages are of those energies' mean size.", "method": "Plane-wave PAW DFT in our DFT code. rev-vdW-DF2 made the structures and vibrations, from starts that learned potentials proposed, and r²SCAN+rVV10, optB88-vdW and RPBE are single points on those structures. optB88-vdW is close kin to rev-vdW-DF2, so their agreement shows little. RPBE has no dispersion, so it binds large fragments too weakly, to the slab and to each other. A star marks what is adsorbed. Energies are electronic, with no zero-point energy unless they say so. PET-MAD ran with D3 dispersion. The slab is Mo48Si24, with its lowest 32 atoms held, in a cell of 1.35 nm² by 25 Å, with a dipole correction. Its k-mesh is 2×2 shifted for structures and 3×3 shifted for energies, which are extrapolated from a Gaussian smearing of 0.2 eV. Each energy had a search for lower electronic states. rev-vdW-DF2's also tested for a magnet, and the other methods have spin only where it found one. In a bond or a structure the slab's atoms are marked (s) and the layer's (l), and z is from the slab's highest atom under the layer alone. Atoms count as bonded within 1.22 times the sum of their covalent radii plus 0.1 Å, and hollows of different stacking aren't told apart. Wavenumbers are with the slab held still, so by the reduced mass the stretch of a bond to one of its atoms is too low, by up to about half where that atom is much the lighter. The layer is held still too, so the stretch of a heavy atom's bond to one of its light atoms can be several times too low. The layer's copies are spectators, and whatever the equation names is added to them. Every structure has that same count, which stay whole on the slab but are arranged anew, and its energy is taken against the layer alone, as its own search arranged it, which needn't be the lowest way. What is added can squeeze the spectators into the rest of a small cell, which can cost more than on a wide face at this coverage. Only a metal atom that is added, bare or in a complex, may bond to spectators, and not if one of its ligands is their like. Any other bond to one counts as another species, and so as another step. Whether such a layer would form, or last at a process's temperature, isn't tested here. Each reactant and product is at its lowest found, in a cell of its own with the whole layer. But Si2Cl6* was sought by landing the free molecule, so a lower form may lie behind a barrier. A path may pass through such a form, and the values still count from the given one.", "the_layer_alone_in_rev-vdW-DF2": {"copies_by_their_bonds": {"P to 1 Mo": 4}}, "search": "The learned potential PET-MAD began 18 scans and 40 guesses with the bonds half made, tried tops in 128 further arrangements of the spectators, and refined the lowest. DFT tried 1 of its lowest paths, and a lower one may exist. Moves between sites, of the spectators too, are taken to be faster than the step.", "known_errors": ["Against 15 barriers of small molecules on Ru, Rh, Ir and NiAl, derived from measurements (three are those of functionals that match molecular beams, one of them RPBE), the mean absolute error was 0.41 eV (46% of the mean size) in rev-vdW-DF2, 0.50 (55%) in r²SCAN+rVV10, 0.35 (39%) in optB88-vdW and 0.16 (18%) in RPBE. On average rev-vdW-DF2 put the 7 from the gas 0.56 eV (77%) too low, the 5 splittings on the surface 0.29 eV (31%) too low and the 3 recombinations 0.28 eV (22%) too high. In rev-vdW-DF2, 29 differences between them of over 0.2 eV (0.87 on average) were 58% off, and 86% had the right sign. So rev-vdW-DF2 missed our pass mark (0.2 eV and 25%, with differences under 50% off and 85% right in sign). RPBE met it. Trends between faces are barely tested. No measured case had a halogen, a precursor or a large ligand, or was on Mo or a silicide.", "That check is of clean faces. Among spectators only two values were checked, water's binding among O on Ru and CO's barrier to burning among O on Rh (with 0.44 of a layer, against the measured 0.5), and the mean absolute error was 0.18 eV (20% of the mean size) in rev-vdW-DF2, 0.33 (37%) in r²SCAN+rVV10, 0.18 (21%) in optB88-vdW and 0.27 (30%) in RPBE. These are too few for a pass.", "A lower arrangement may exist. A fragment that is no step's reactant has seldom had such a start.", "Of 161 random states and tops on covered faces, a search twice as long from another seed found one lower by over 0.1 eV for 29 (18%), by 1.12 eV at most, and only a higher one for 25. It found one for 1 of the 2 that had none.", "In 14 random cases with no spin in the narrower cells, VASP's r²SCAN+rVV10 gave the saddles' heights over their two ends within 0.008 eV of this program's on average (1.0% of their mean size), and 0.04 eV at worst."], "outcome": "On the lowest proposed path DFT couldn't converge this step's saddle, so the barrier is only an estimate, which may be too high or too low. The top is no stationary point: DFT relaxed it with its reacting coordinates held where PET-MAD's path was highest, and with springs on any other bond within the adsorbate that was about to part. ", "in_rev-vdW-DF2": {"apart": {"Si2Cl6*": "it lies clear of the slab"}, "at_the_top": {"bonds_to_the_slab_Å": {"Cl3–Mo(s)": [2.69], "Cl4–Mo(s)": [2.59], "Si5–Si(s)": [2.56], "Cl6–Mo(s)": [2.54], "Cl7–Mo(s)": [2.52]}, "own_bonds_Å": {"Cl1–Si2": 2.07, "Si2–Cl3": 2.2, "Si2–Cl4": 2.24, "Si2–Si5": 2.86, "Si5–Cl6": 2.26, "Si5–Cl7": 2.52, "Si5–Cl8": 2.11}, "bader_charge_e": -0.93, "bader_charges_e": {"Cl1": -0.69, "Si2": 1.62, "Cl3": -0.67, "Cl4": -0.67, "Si5": 1.34, "Cl6": -0.63, "Cl7": -0.55, "Cl8": -0.69}, "work_function_eV": {"the_layer_alone": 5.3, "with_it": 5.37}, "wavenumbers_cm-1": "70i 37 54 62 77 85 93 102 108 113 124 135 149 157 172 183 210 229 233 322 339 374 473 512", "to_the_nearest_spectators_Å": ["Cl4–F(l) 2.94", "Cl6–F(l) 2.98", "Cl7–F(l) 3.05"]}}, "notes": ["Si2Cl6* is bound differently on the clean face (Cl to 1 Mo (×3)), so the two faces' values are of unlike states.", "The clean face's top is no saddle.", "In RPBE the reactant lies above the free molecule at this structure, so barriers and rates from that state mean little there."], "doubts": ["The barrier to getting through the layer from the gas has no estimate here, and may be what limits this step."], "run_times": ["a search for a fragment's layers with the learned potential PET-MAD (120 atoms): 2,661 s on 16 vCPUs (AMD EPYC).", "anneals by molecular dynamics, and relaxations with a learned potential, and not DFT (88 atoms): 83 s on one shared H100.", "relaxations with a learned potential, and not DFT (88 atoms): 2 s on one shared H100.", "rev-vdW-DF2 relaxation of a slab in our DFT code, 5 runs (88 atoms): 130 to 259 s each on 16 vCPUs (AMD EPYC, Intel Xeon).", "rev-vdW-DF2 single point on a slab in our DFT code, with a search for lower electronic states, 4 runs (88 to 96 atoms): 76 to 523 s each on 16 vCPUs (AMD EPYC, Intel Xeon).", "a search for a fragment's poses with the learned potential PET-MAD (80 atoms): 651 s on 16 vCPUs (AMD EPYC).", "a search for a step's saddles with the learned potential PET-MAD, 2 runs (80 to 96 atoms): 2,164 to 2,730 s each on 16 vCPUs (AMD EPYC, Intel Xeon).", "a search for a fragment's poses among spectators with the learned potential PET-MAD (96 atoms): 323 s on 16 vCPUs (AMD EPYC).", "rev-vdW-DF2 search for a saddle and its ends in our DFT code, with the learned potential PET-MAD choosing the steps (96 atoms): 8,957 s on 16 vCPUs (Intel Xeon).", "r²SCAN+rVV10 single point on a slab in our DFT code, with a search for lower electronic states, 2 runs (88 to 96 atoms): 263 to 494 s each on 16 vCPUs (Intel Xeon).", "optB88-vdW single point on a slab in our DFT code, with a search for lower electronic states, 2 runs (88 to 96 atoms): 52 to 107 s each on 16 vCPUs (AMD EPYC, Intel Xeon).", "RPBE single point on a slab in our DFT code, with a search for lower electronic states, 2 runs (88 to 96 atoms): 73 to 77 s each on 16 vCPUs (AMD EPYC, Intel Xeon).", "rev-vdW-DF2 force constants of an adsorbate by finite differences in our DFT code, 2 runs (96 atoms): 569 to 907 s each on 16 vCPUs (Intel Xeon)."]}